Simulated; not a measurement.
{"formula": "MnSiF6", "space_group": "P2_1/c", "property": "magnetic ordering temperature, exchange couplings and magnons", "method": {"name": "r²SCAN+U (U = 1.7 eV on Mn) fit to collinear orders' energies, with a classical Monte Carlo", "program": "The DFT code and UppASD 6.0.2", "known_error": "On oxides and fluorides with a U it was mostly too low, and came within a quarter of the measured ordering temperature for 7 of 9 in our first test but only 1 of 11 in a second, where it gave 0.1 to 2 times the measured one, and it was far too high for a ferromagnetic iodide."}, "notes": ["These values belong to the calculated collinear order, which may well not be the real one, and another order would have others.", "The couplings are from the energies of collinear orders, with the relaxed crystal held. 18 runs were made, in cells of up to 32 atoms. The k-meshes have 30 to 60 points.", "The model leaves out anisotropy, which can hold a collinear order against a small gain.", "The Curie–Weiss temperature is much rougher than an ordering temperature, and can have the wrong sign where couplings compete.", "A coupling's neighbours are the number of such pairs that an atom of its first site has, on average.", "With the same couplings, quantum spins S would have mean-field and Curie–Weiss temperatures (S + 1)/S times as large as these classical ones.", "With a U the couplings and magnons may still be too strong. Classical spins order too low, which can hide that in the temperature.", "The remaining notes are on the crystal's structure and ground state.", "In our tests on five chlorides and bromides, the gap in r²SCAN with a U was up to 1.5 eV too narrow. We have tested no fluoride, whose gap may be several eV too narrow.", "r²SCAN+U can choose the wrong magnetic order, or give one to a crystal that really has none."], "caution": "Some of these results are doubtful; see the notes after them.", "values": {"neel_temperature_K": null, "mean_field_temperature_K": null, "curie_weiss_temperature_K": -2.7, "model_keeps_the_order": false, "magnon_bandwidth_meV": null, "mean_spins_with_what_they_induce_μB": {"Mn": 5.0}, "chief_couplings": [{"pair": "Mn–Mn", "distance_Å": 5.07, "neighbours": 2, "spins": "parallel", "J_meV": -0.03}, {"pair": "Mn–Mn", "distance_Å": 5.17, "neighbours": 4, "spins": "opposed", "J_meV": -0.05}, {"pair": "Mn–Mn", "distance_Å": 5.19, "neighbours": 4, "spins": "opposed", "J_meV": -0.06}, {"pair": "Mn–Mn", "distance_Å": 5.28, "neighbours": 2, "spins": "parallel", "J_meV": -0.1}, {"pair": "Mn–Mn", "distance_Å": 7.33, "neighbours": 4, "spins": "parallel", "J_meV": 0.0}, {"pair": "Mn–Mn", "distance_Å": 8.9, "neighbours": 2, "spins": "parallel", "J_meV": 0.0}]}, "structure": {"cell": {"a": 5.069, "b": 5.28, "c": 8.896, "beta": 124.5}, "sites": [["Mn", "2a", 0, 0, 0], ["Si", "2d", 0.5, 0, 0.5], ["F", "4e", 0.1777, 0.172, 0.4492], ["F", "4e", 0.2851, 0.7306, 0.4506], ["F", "4e", 0.3819, 0.0206, 0.2802]], "relaxed_in": "r²SCAN+U (U = 1.7 eV on Mn)", "starting_structure": "a calculated one from the Alexandria database"}, "ground_state": {"method": "r²SCAN+U", "program": "dft", "energy_above_hull_meV_per_atom": 0, "magnetic_order": "antiferromagnetic", "kind_of_order_is_decided_in_this_method": false}, "notes_on_the_results": {"notes": ["They are fitted to E = −Σ J e·e over pairs of unit vectors, so a positive J favours parallel spins. There are 7 couplings, out to 8.9 Å, which take in those of longer bonds. The fit has no separate term for 3 bonds within that reach, the shortest at 7.32 Å, so their couplings are either missing or taken in by others. The fit misses the energies by 0.00 meV per spin, where those energies span 0.48 meV per spin.", "All of one atom's couplings add up to: Mn +0.23 meV. In such a sum each counts as positive where it favours this order. In the model, parallel spins lie 0.47 meV per spin above this order, with the structure held.", "Cooled in UppASD, the model ends in a spiral or canted state, 0.03 meV per spin below this order. That gain is 17.9% of the cooled state's energy. In that state the Mn–Mn pairs at 5.19 Å that are opposed in this order have a mean cosine of −0.62, and the Mn–Mn pairs at 5.28 Å that are parallel in this order have a mean cosine of −0.22.", "In a classical Monte Carlo (UppASD) the cooled state orders at 0.47 K, against 1.1 K in mean field. Since that state isn't the collinear order that was calculated, neither of its temperatures is given as a value.", "The remaining notes are on the crystal's structure and ground state.", "The magnetic order is undecided, since the lowest states are too close to rank with confidence.", "The gap depends on the order: in r²SCAN+U and on the same k-points, another state, with a net moment of 5.0 μB per formula unit, has a gap that is 0.33 eV narrower."]}, "run_times": {"this_property": ["r²SCAN+U single point, 17 runs (spin-polarised): from 9 s (16 atoms, 60 k-points) to 15 s (32 atoms, 36 k-points) on 16 vCPUs (AMD EPYC), summing to 3.1 min.", "r²SCAN+U single point (16 atoms, 60 k-points, spin-polarised): 13 s on 4 vCPUs (AMD EPYC).", "UppASD, classical Heisenberg Monte Carlo temperature scan with the model's ground state (2 spins and 18 couplings per cell, supercells of some thousands of spins): 27 s on 16 vCPUs (Intel Xeon).", "Together these used 58 vCPU-minutes."]}}